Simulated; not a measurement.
{"formula": "C3H7MnNO6", "space_group": "Pna2_1", "property": "Bader charges", "method": {"name": "r²SCAN+U+rVV10 (U = 1.7 eV on Mn), with Bader's analysis of the density", "program": "our DFT code", "known_error": "In our tests on over 100 crystals, our DFT code's and VASP's mean charges of an element differed by 0.01 e in the median, and by about 0.3 e at most, in perchlorates, where our DFT code's match a calculation with all the electrons."}, "notes": ["Sites are numbered by element in the order of the structure's list, and are given only where an element's atoms differ by 0.05 e or more.", "A Bader charge is not an oxidation state: in a salt it's usually smaller, and in an alloy it also counts how the atoms share the space.", "Our own script averages the atoms' charges, and gives any maximum of the density on a bond between two like atoms of a non-metal or metalloid to those atoms.", "The remaining notes are on the crystal's structure and ground state.", "In our tests on oxides of divalent Mn or Ni, the gap in r²SCAN with a U was mostly too narrow, by up to 1.8 eV.", "r²SCAN+U+rVV10 can choose the wrong magnetic order, or give one to a crystal that really has none."], "caution": "The crystal's structure or ground state is in some doubt; see the notes after the results.", "values": {"mean_charges_e": {"N": -1.18, "H": 0.31, "Mn": 1.61, "C": 1.72, "O": -1.3}, "charges_of_unlike_sites_e": {"H1": 0.52, "H2": 0.05, "H3": 0.05, "H4": 0.5, "H5": 0.49, "H6": 0.07, "H7": 0.52}, "mean_basin_volumes_Å3": {"N": 14.9, "H": 4.2, "Mn": 10.1, "C": 6.0, "O": 15.7}}, "structure": {"cell": {"a": 6.795, "b": 9.337, "c": 10.548}, "sites": [["N", "4a", 0.1566, 0.1316, -0.0017], ["H", "4a", 0.0135, 0.1024, 0.0207], ["H", "4a", 0.0617, 0.2342, 0.3688], ["H", "4a", 0.1407, 0.7668, 0.0652], ["H", "4a", 0.163, 0.1691, 0.9069], ["H", "4a", 0.2077, 0.2064, 0.0611], ["H", "4a", 0.1962, 0.9759, 0.344], ["H", "4a", 0.2463, 0.0433, 0.0061], ["Mn", "4a", 0.1054, 0.4963, 0.2091], ["C", "4a", 0.0506, 0.7908, 0.796], ["C", "4a", 0.196, 0.4658, 0.9219], ["C", "4a", 0.2475, 0.2887, 0.6391], ["O", "4a", 0.0175, 0.462, 0.8956], ["O", "4a", 0.0665, 0.7045, 0.7046], ["O", "4a", 0.1505, 0.9018, 0.813], ["O", "4a", 0.1498, 0.4017, 0.6255], ["O", "4a", 0.2306, 0.1989, 0.7271], ["O", "4a", 0.2339, 0.9573, 0.533]], "relaxed_in": "r²SCAN+U+rVV10 (U = 1.7 eV on Mn)", "starting_structure": "a measured one from the Crystallography Open Database"}, "ground_state": {"method": "r²SCAN+U+rVV10", "program": "our DFT code", "energy_above_hull_meV_per_atom": 102, "magnetic_order": "antiferromagnetic", "kind_of_order_is_decided_in_this_method": false}, "notes_on_the_results": {"notes": ["The remaining notes are on the crystal's structure and ground state.", "The magnetic order is undecided, since the lowest states are too close to rank with confidence.", "The gap depends on the order: in r²SCAN+U+rVV10 and on the same k-points, another state, with a net moment of 2.5 μB per formula unit, has a gap that is 0.11 eV narrower."]}, "run_times": {"this_property": ["Our DFT code, r²SCAN+U+rVV10 single point with Bader charges (72 atoms, 60 k-points, spin-polarised): 2.9 min on 16 vCPUs (AMD EPYC)."]}}